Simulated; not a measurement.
{"formula": "Y3Zn9Si2", "space_group": "Immm", "property": "optical response and colour of a metal", "method": {"name": "r²SCAN", "program": "dft", "known_error": "In our tests on 21 metals, its reflectance near 633 nm missed the measured one by 4 percentage points in the median, but by 19 to 28 in copper, TiN and AuAl₂, and in an earlier test by 38 in VN."}, "notes": ["The spectrum is that of independent particles, without local fields or spin–orbit coupling. The free electrons' damping isn't calculated, but taken as 0.1 eV. The transitions between bands are smeared by 0.1 eV, and their lifetimes, which would smooth peaks and dips, are left out.", "A reflectance is a flat surface's at normal incidence, and the colour is that of its mirror reflection in daylight. They and ε are means over polarisations. The film is free-standing and has that mean ε, and the sunlight is AM1.5G. The sphere is far smaller than the wavelength, and a value for a range is a mean over photon energy.", "The lowest plasmon is taken as the first energy at which ε₁ rises through zero with an ε₂ under 2, or under 5 if that zero is sharp. The strongest peak of energy loss can lie far higher. Over 8 eV ε₁ often grazes zero, so the plasmon can be many eV wide, and another zero could have counted. Its energy hasn't been tested against measurement."], "structure": {"cell": {"a": 4.181, "b": 9.58, "c": 12.117}, "sites": [["Y", "2a", 0, 0, 0], ["Y", "4i", 0, 0, 0.312], ["Zn", "2d", 0.5, 0, 0.5], ["Zn", "8l", 0, 0.2741, 0.1397], ["Zn", "8l", 0, 0.3707, 0.3381], ["Si", "4h", 0, 0.2147, 0.5]], "relaxed_in": "r²SCAN", "starting_structure": "a calculated one from the Alexandria database"}, "values": {"unscreened_plasma_energy_of_free_electrons_eV": 3.91, "least_unscreened_plasma_energy_over_polarisations_eV": 3.36, "polarisation_of_plasmon_and_onset": "along a", "lowest_plasmon_eV": 14.06, "interband_onset_eV": null, "reflectance_percent": {"450 nm": 56, "550 nm": 55, "633 nm": 56, "650 nm": 56}, "permittivity_at_633_nm": {"ε1": 0.82, "ε2": 24}, "interband_ε2": {"0.5 eV": 62, "0.75 eV": 52, "1 eV": 41, "1.25 eV": 30, "1.5 eV": 24, "2 eV": 23, "3 eV": 17, "5 eV": 7.9}, "colour_CIELAB": {"L*": 80, "a*": 0, "b*": 0, "C*": 1}, "sunlight_absorbed_by_an_opaque_piece_percent": 39, "daylight_through_a_10_nm_film_percent": 19, "width_of_hyperbolic_range_eV": 0.0, "absorption_of_a_small_sphere_in_water_um2_per_um3": {"400 to 700 nm": 13, "700 to 1350 nm": 5.1}, "mean_interband_ε2_from_800_to_2500_nm": 41}, "ground_state": {"method": "r²SCAN", "program": "dft", "energy_above_hull_meV_per_atom": 105, "magnetic_order": "none"}, "notes_on_the_results": {"notes": ["The free electrons' plasma energy is 3.91 eV (4.6 along a, 3.6 along b and 3.4 along c). The plasmon is given for light polarised along a, where the crystal conducts best. That polarisation's ε₁ first rises through zero at 1.50 eV, but with an ε₂ of 19 that is too damped to count as a plasmon. The lowest zero that is sharp, or has little loss, is the plasmon at 14.06 eV.", "For light polarised along a, the ε₂ of the transitions between bands is already over 1 at 0.3 eV, the lowest energy that is looked at, so no onset is given. A clear window, in which it stays under 1 just above the plasmon, is looked for only where the plasmon lies under 5 eV.", "At 633 nm, by axis, ε is 5.6 + 25i along a, −2.4 + 19i along b and −0.75 + 27i along c. Depending on the polarisation, it reflects 54% along a, 55% along b and 59% along c, a contrast of 5 points.", "The absorption of a small sphere of it in water has no strong, clear peak between 0.5 and 5 eV, but rises to 68 μm² per μm³ by 5 eV. The sphere's plasmon needs ε₁ near −3.5 and a small ε₂.", "From 1.43 eV to 2.43 eV, ε₁ is negative for one polarisation and positive for another. But to count as hyperbolic it has to be larger in size than ε₂ in both, and no such range is 0.05 eV wide. Within that stretch it comes nearest at 1.63 eV, where ε is 3.4 + 19i along a, −3.8 + 23i along b and −0.88 + 29i along c."]}, "run_times": {"this_property": ["r²SCAN single point with independent-particle optics (14 atoms, 288 k-points, 144-point k-mesh for the optics, 163 bands, k·p interpolation between the k-points): 3.0 min on 4 vCPUs (Intel Xeon)."]}}